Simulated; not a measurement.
{"formula": "C10H8Br2Cl2CuN2", "space_group": "P2_1/c", "property": "electric field gradients and quadrupole couplings", "method": {"name": "r²SCAN+rVV10", "program": "dft", "known_error": "In our tests on 74 crystals, none a known magnet or with a U, 83 quadrupole couplings lay typically 10% from the measured ones, but small ones can be far off, and in four salts with nearly degenerate d orbitals Fe's Mössbauer splittings were mostly 1.6 to 3 times too large."}, "notes": ["The gradients are for atoms at rest. Vzz is the tensor's principal value of largest size. A coupling is the size of eQVzz/h, for the isotope's tabulated quadrupole moment Q (Stone, IAEA, INDC(NDS)-0833, 2021). A site's number counts its element's sites in the structure's order.", "The gradients are those of the magnetic state, whose order, uneven filling of the orbitals or slight distortion can give a site a gradient or an asymmetry that the structure's symmetry forbids. Where it makes a site's atoms differ, the largest is given. An NQR line leaves out the hyperfine field of that order, which would split it.", "Our tests had no ²H, and no ¹⁴N in a molecule. Where water or a CH₃, NH₃ or NH₄ group turns, a measured coupling is an average, and can be far smaller.", "The remaining notes are on the crystal's structure and ground state.", "Without a U, the gap in r²SCAN+rVV10 of a compound with moments on an open d shell can be several times too narrow.", "r²SCAN+rVV10 can choose the wrong magnetic order, or give one to a crystal that really has none."], "caution": "Some of these results are doubtful; see the notes after them.", "structure": {"cell": {"a": 8.456, "b": 6.314, "c": 14.213, "beta": 118.65}, "sites": [["N", "4e", 0.2651, 0.0008, 0.0694], ["H", "4e", 0.2176, 0.5018, 0.2951], ["H", "4e", 0.28, 0.7121, 0.1404], ["H", "4e", 0.3809, 0.1994, 0.2684], ["H", "4e", 0.3937, 0.6953, 0.91], ["Cu", "2a", 0, 0, 0], ["C", "4e", 0.353, 0.162, 0.0556], ["C", "4e", 0.3635, 0.502, 0.3324], ["C", "4e", 0.3592, 0.6617, 0.6321], ["C", "4e", 0.4548, 0.1671, 0.8177], ["C", "4e", 0.4605, 0.6711, 0.3966], ["Br", "4e", 0.2081, 0.116, 0.4666], ["Cl", "4e", 0.0122, 0.1723, 0.1432]], "relaxed_in": "r²SCAN+rVV10", "starting_structure": "a measured one from the Crystallography Open Database"}, "values": {"sites": {"N": {"Vzz_1e21_V_per_m2": -5.47, "asymmetry": 0.16, "isotope": "14N", "quadrupole_coupling_size_MHz": 2.71, "highest_NQR_line_MHz": 2.13}, "H1": {"Vzz_1e21_V_per_m2": 2.73, "asymmetry": 0.02, "isotope": "2H", "quadrupole_coupling_size_MHz": 0.189, "highest_NQR_line_MHz": 0.143}, "H2": {"Vzz_1e21_V_per_m2": 2.8, "asymmetry": 0.09, "isotope": "2H", "quadrupole_coupling_size_MHz": 0.193, "highest_NQR_line_MHz": 0.149}, "H3": {"Vzz_1e21_V_per_m2": 2.84, "asymmetry": 0.04, "isotope": "2H", "quadrupole_coupling_size_MHz": 0.196, "highest_NQR_line_MHz": 0.149}, "H4": {"Vzz_1e21_V_per_m2": 2.83, "asymmetry": 0.06, "isotope": "2H", "quadrupole_coupling_size_MHz": 0.196, "highest_NQR_line_MHz": 0.15}, "Cu": {"Vzz_1e21_V_per_m2": -4.04, "asymmetry": 0.22, "Vzz_axis": "at 88° to its shortest bond (to N)", "isotope": "63Cu", "quadrupole_coupling_size_MHz": 21.5, "highest_NQR_line_MHz": 10.8}, "C1": {"Vzz_1e21_V_per_m2": -2.39, "asymmetry": 0.26}, "C2": {"Vzz_1e21_V_per_m2": 4.26, "asymmetry": 0.15}, "C3": {"Vzz_1e21_V_per_m2": -2.95, "asymmetry": 0.9}, "C4": {"Vzz_1e21_V_per_m2": 3.11, "asymmetry": 0.09}, "C5": {"Vzz_1e21_V_per_m2": 2.66, "asymmetry": 0.4}, "Br": {"Vzz_1e21_V_per_m2": 76.3, "asymmetry": 0.06, "isotope": "79Br", "quadrupole_coupling_size_MHz": 569, "highest_NQR_line_MHz": 285}, "Cl": {"Vzz_1e21_V_per_m2": 13.5, "asymmetry": 0.29, "isotope": "35Cl", "quadrupole_coupling_size_MHz": 26.6, "highest_NQR_line_MHz": 13.5}}}, "ground_state": {"method": "r²SCAN+rVV10", "program": "dft", "energy_above_hull_meV_per_atom": 306, "magnetic_order": "ferromagnetic", "kind_of_order_is_decided_in_this_method": false}, "notes_on_the_results": {"notes": ["By Löwdin's projections, Cu's d orbitals hold 9.39 electrons, and dxy + dx²−y² − (dxz + dyz)/2 − dz² is −0.51, with z along the axis of Vzz. These counts move charge from anions to cations, so they compare only between sites with like neighbours, and to about 0.03 electron. A positive imbalance makes Vzz more positive, but uneven p orbitals, which aren't counted, often outweigh it.", "Where the asymmetry is near 1, Vzz's sign and axis say little.", "The remaining notes are on the crystal's structure and ground state.", "The magnetic order is undecided, since the lowest states are too close to rank with confidence."]}, "run_times": {"this_property": ["r²SCAN+rVV10 single point with electric field gradients (50 atoms, 60 k-points, spin-polarised): 66 s on 16 vCPUs (Intel Xeon).", "r²SCAN+rVV10 single point (50 atoms, 60 k-points, spin-polarised): 1.8 min on 16 vCPUs (Intel Xeon).", "Together these used 47 vCPU-minutes."]}}